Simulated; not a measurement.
{"material": "amorphous Al₀.₇Si₀.₃O₀.₃₇N₀.₈₆ on 4H-SiC", "family": "amorphous insulators on GaN and silicon carbide", "design": {"channel": "4H-SiC", "host": "Al", "guest": "Si", "share": 0.3, "nitrogen": 0.7}, "what": "one cell of amorphous Al₀.₇Si₀.₃O₀.₃₇N₀.₈₆", "formula": "Al42N52O21Si18", "method": "Quenched from the melt with the learned potential PET-MAD, which also gave the vibrations, and relaxed with its cell in r²SCAN (our DFT code). The gap with vibrations is from one snapshot, so its difference from the gap at rest is noisy. A gap is at Γ. It passes over one filled level for every 20 anions, and up to as many empty ones that are spread over fewer than ten atoms. Our DFT code is version 0.2.0, and VASP is version 6.6.1, in our patched build r10. PET-MAD gives forces in two ways, as the gradient of its energy and by a quicker direct prediction, which needn't agree with it. This cell was quenched with the gradient, and the glasses in the method's own check against measurements with the direct forces. The optical permittivity is from r²SCAN in VASP.", "check_against_measurements": {"summary": "Barriers for holes were compared with 18 photoemission values from three groups, mostly of simple oxides on GaN. A change of insulator within one group's values was 0.63 eV off, against 1.03 eV for predicting no change, but among the metal oxides alone it was hardly better than predicting no change. Barriers for electrons failed the same check (1.6 eV off, no better than no change), and oxynitrides, the interface's own dipole and the other properties are unchecked.", "properties": {"barrier for holes": {"bar": "missed, with an error in a change of 0.63 eV, where 0.5 was allowed and predicting no change gives 1.03", "least_change_taken_as_resolved": "0.65 eV"}}, "failed": {"barrier for electrons": "an error in a change of 1.63 eV, against a bar of 0.50 and 1.60 for predicting no change"}}, "known_limit": "Against 12 measured cases on GaN and SiC, ten of this method's conduction edges were within about 0.8 eV, as often high as low. MgO's was about 3 eV too low, and that of an oxide of Al and Ti 1.5 eV too high. So a change in the barrier for electrons between insulators was no better than predicting none.", "caveats": ["By our own rule, a cell is partly crystallised if its cations' strongest Bragg peak is over half a perfect crystal's. Glassy ones have 0.15 to 0.4 of it, and some lie between.", "The hybrid's gaps of these glasses can miss those of real films by about 2 eV either way. Silica's is 9.9 eV against a measured 8.9 (Afanas'ev and Stesmans, 2000), and MgO's barriers on GaN are 2.3 eV for holes and 0.1 for electrons, against a measured 1.2 and 2.8 (Supardan and colleagues, 2019)."], "quench_ps": 13.8, "partly_crystallised": false, "density_g_cm3": 2.944, "optical_permittivity_zz": 3.766, "gap_ev": {"r2scan": 3.104, "hse06": 3.927, "dielectric_dependent_pbe0": 4.797, "dielectric_dependent_pbe0_with_vibrations": 4.53}, "cations": {"Al": {"anions_around": 4.095, "median_bond_angstrom": 1.871}, "Si": {"anions_around": 4.0, "median_bond_angstrom": 1.728}}, "largest_force_left_ev_angstrom": 0.019, "structure_from_learned_potential": {"lattice_angstrom": [[11.531, 0.0, 0.0], [0.0, 11.531, 0.0], [0.0, 0.0, 11.531]], "sites_fractional": [["O", 0.7619, 0.9175, 0.7359], ["N", 0.2704, 0.9435, 0.1517], ["N", 0.9504, 0.7383, 0.3744], ["Al", 0.2894, 0.7711, 0.5909], ["Al", 0.8517, 0.8777, 0.6176], ["Si", 0.4915, 0.2336, 0.0677], ["N", 0.9489, 0.1129, 0.9587], ["N", 0.1166, 0.7291, 0.1155], ["Al", 0.3137, 0.2326, 0.2783], ["N", 0.7029, 0.0058, 0.1497], ["Al", 0.8127, 0.7975, 0.4167], ["Si", 0.8948, 0.2952, 0.7801], ["N", 0.1677, 0.4088, 0.6131], ["Al", 0.4377, 0.2616, 0.6331], ["Si", 0.644, 0.9645, 0.2883], ["N", 0.5297, 0.9349, 0.5452], ["Al", 0.6602, 0.703, 0.2216], ["Si", 0.154, 0.3354, 0.0738], ["O", 0.0811, 0.5451, 0.2578], ["Al", 0.408, 0.411, 0.4431], ["Al", 0.7865, 0.8796, 0.0831], ["Al", 0.4544, 0.8196, 0.9522], ["N", 0.0638, 0.792, 0.8668], ["Si", 0.3167, 0.1986, 0.9023], ["N", 0.0805, 0.3386, 0.3801], ["O", 0.5814, 0.1398, 0.9873], ["Al", 0.964, 0.6983, 0.7706], ["O", 0.5133, 0.2879, 0.7631], ["N", 0.1808, 0.1407, 0.254], ["N", 0.7853, 0.7016, 0.8228], ["N", 0.2495, 0.879, 0.71], ["N", 0.1884, 0.1997, 0.9857], ["N", 0.4007, 0.1526, 0.1569], ["O", 0.5126, 0.5223, 0.8435], ["N", 0.4106, 0.7687, 0.4678], ["Si", 0.5553, 0.5077, 0.6036], ["N", 0.3151, 0.7364, 0.9603], ["Al", 0.4723, 0.6623, 0.7713], ["Si", 0.703, 0.3498, 0.0324], ["Al", 0.4238, 0.9864, 0.1724], ["Si", 0.52, 0.0579, 0.6225], ["O", 0.8512, 0.943, 0.4775], ["Al", 0.8352, 0.0412, 0.8314], ["Al", 0.6335, 0.1966, 0.8058], ["N", 0.7415, 0.7566, 0.5568], ["O", 0.2882, 0.265, 0.7794], ["N", 0.703, 0.8272, 0.3064], ["N", 0.5532, 0.6523, 0.6391], ["N", 0.5811, 0.5674, 0.2365], ["Al", 0.7763, 0.1459, 0.2077], ["N", 0.5815, 0.3396, 0.1166], ["Al", 0.0102, 0.8084, 0.2417], ["Si", 0.4295, 0.9164, 0.4312], ["N", 0.024, 0.5508, 0.7838], ["Al", 0.2855, 0.5057, 0.6812], ["Al", 0.2928, 0.5543, 0.972], ["O", 0.2985, 0.4759, 0.8368], ["O", 0.3324, 0.716, 0.2363], ["Al", 0.295, 0.681, 0.3882], ["N", 0.9906, 0.7904, 0.6366], ["N", 0.3139, 0.6619, 0.7142], ["Al", 0.2617, 0.787, 0.1158], ["O", 0.5043, 0.3255, 0.3451], ["N", 0.9202, 0.3674, 0.9159], ["Al", 0.6582, 0.467, 0.8354], ["N", 0.793, 0.1854, 0.7784], ["N", 0.4996, 0.9503, 0.3034], ["O", 0.0665, 0.9277, 0.3059], ["Al", 0.7889, 0.6324, 0.9818], ["Al", 0.5554, 0.4977, 0.0885], ["O", 0.9833, 0.5798, 0.5393], ["N", 0.1387, 0.4741, 0.0076], ["Al", 0.2782, 0.1126, 0.5147], ["Al", 0.2313, 0.7583, 0.8221], ["N", 0.0314, 0.2272, 0.7753], ["Si", 0.6202, 0.0062, 0.0219], ["N", 0.6987, 0.5025, 0.9996], ["Al", 0.0656, 0.5789, 0.1192], ["O", 0.5809, 0.0634, 0.7496], ["Si", 0.6956, 0.8326, 0.8325], ["O", 0.6674, 0.3247, 0.895], ["Al", 0.16, 0.2747, 0.702], ["Al", 0.2376, 0.0956, 0.1121], ["Al", 0.1986, 0.9865, 0.3017], ["N", 0.6845, 0.4811, 0.6786], ["O", 0.9486, 0.0059, 0.7014], ["N", 0.3655, 0.0936, 0.6497], ["N", 0.5543, 0.7845, 0.8398], ["Si", 0.006, 0.4939, 0.9162], ["N", 0.1785, 0.7164, 0.4885], ["N", 0.4197, 0.4297, 0.6137], ["N", 0.3069, 0.2716, 0.4457], ["N", 0.0242, 0.2926, 0.1236], ["Al", 0.4044, 0.5774, 0.2256], ["Al", 0.6145, 0.2227, 0.4144], ["N", 0.6968, 0.0953, 0.348], ["Al", 0.5691, 0.779, 0.544], ["Al", 0.0175, 0.4787, 0.6411], ["O", 0.9124, 0.1379, 0.2858], ["N", 0.7296, 0.3398, 0.402], ["Si", 0.0745, 0.1351, 0.8879], ["Si", 0.9242, 0.2508, 0.0227], ["N", 0.9333, 0.8453, 0.0971], ["Si", 0.0178, 0.7659, 0.0094], ["N", 0.9066, 0.3656, 0.6501], ["N", 0.3216, 0.5177, 0.3553], ["N", 0.4046, 0.2924, 0.9669], ["O", 0.2434, 0.3542, 0.1874], ["O", 0.5542, 0.5033, 0.4618], ["N", 0.3, 0.9884, 0.4244], ["N", 0.1358, 0.1772, 0.5697], ["N", 0.7287, 0.9397, 0.9384], ["N", 0.1481, 0.0385, 0.8087], ["Al", 0.7185, 0.6429, 0.6677], ["Al", 0.1762, 0.4485, 0.3092], ["Al", 0.0751, 0.9069, 0.7367], ["N", 0.7943, 0.253, 0.0906], ["Al", 0.8284, 0.3235, 0.5213], ["Si", 0.0303, 0.7071, 0.4986], ["N", 0.503, 0.9255, 0.0498], ["Si", 0.1638, 0.3061, 0.4916], ["O", 0.3573, 0.0643, 0.8777], ["O", 0.8833, 0.1747, 0.5235], ["N", 0.5453, 0.1835, 0.5472], ["N", 0.9488, 0.6106, 0.0048], ["O", 0.7201, 0.7322, 0.0827], ["Al", 0.8448, 0.0783, 0.4137], ["Al", 0.043, 0.2241, 0.2702], ["N", 0.4046, 0.5341, 0.0764], ["Al", 0.4273, 0.3899, 0.8436], ["Al", 0.988, 0.143, 0.634], ["Al", 0.6203, 0.4383, 0.3385], ["Si", 0.2858, 0.0173, 0.7569]]}, "structure_after_r2scan": {"lattice_angstrom": [[11.524, -0.256, -0.082], [-0.256, 11.505, -0.015], [-0.082, -0.015, 11.505]], "sites_fractional": [["O", 0.7591, 0.9163, 0.736], ["N", 0.2689, 0.9449, 0.1512], ["N", 0.9438, 0.7354, 0.3722], ["Al", 0.2871, 0.7715, 0.5907], ["Al", 0.852, 0.8801, 0.6189], ["Si", 0.4959, 0.2341, 0.0647], ["N", 0.9468, 0.1122, 0.9573], ["N", 0.1124, 0.7339, 0.121], ["Al", 0.3316, 0.2384, 0.2811], ["N", 0.7029, 0.0087, 0.149], ["Al", 0.8124, 0.801, 0.4162], ["Si", 0.8948, 0.2937, 0.7802], ["N", 0.1649, 0.4081, 0.6129], ["Al", 0.4357, 0.2595, 0.632], ["Si", 0.6432, 0.964, 0.2869], ["N", 0.5297, 0.9371, 0.5453], ["Al", 0.6614, 0.7035, 0.2205], ["Si", 0.1582, 0.3369, 0.0731], ["O", 0.088, 0.5439, 0.2581], ["Al", 0.4061, 0.4118, 0.4467], ["Al", 0.786, 0.8838, 0.0847], ["Al", 0.4548, 0.8105, 0.9557], ["N", 0.0636, 0.7931, 0.8683], ["Si", 0.3173, 0.2001, 0.903], ["N", 0.0848, 0.3349, 0.3777], ["O", 0.5829, 0.1397, 0.9854], ["Al", 0.9624, 0.6975, 0.7706], ["O", 0.5159, 0.288, 0.7615], ["N", 0.1901, 0.1431, 0.2557], ["N", 0.7857, 0.7035, 0.8243], ["N", 0.2463, 0.8782, 0.7115], ["N", 0.1898, 0.2019, 0.9854], ["N", 0.4048, 0.1527, 0.1543], ["O", 0.5155, 0.5218, 0.8413], ["N", 0.4068, 0.7685, 0.4688], ["Si", 0.555, 0.5063, 0.6051], ["N", 0.3097, 0.7331, 0.9629], ["Al", 0.4729, 0.6593, 0.7677], ["Si", 0.7083, 0.353, 0.0333], ["Al", 0.4239, 0.9873, 0.1703], ["Si", 0.5172, 0.0588, 0.6233], ["O", 0.8559, 0.9459, 0.4773], ["Al", 0.8308, 0.0419, 0.8337], ["Al", 0.6323, 0.1968, 0.8084], ["N", 0.7389, 0.7607, 0.5545], ["O", 0.2905, 0.2652, 0.778], ["N", 0.7048, 0.8308, 0.3029], ["N", 0.553, 0.6521, 0.6358], ["N", 0.5831, 0.5657, 0.2402], ["Al", 0.777, 0.1506, 0.2096], ["N", 0.5881, 0.3404, 0.1196], ["Al", 0.0075, 0.808, 0.2408], ["Si", 0.4281, 0.9162, 0.4305], ["N", 0.0277, 0.5542, 0.7835], ["Al", 0.2841, 0.506, 0.6826], ["Al", 0.2961, 0.5558, 0.9721], ["O", 0.2993, 0.4756, 0.8378], ["O", 0.331, 0.7131, 0.2354], ["Al", 0.2901, 0.6784, 0.387], ["N", 0.988, 0.7893, 0.6357], ["N", 0.3141, 0.6635, 0.7137], ["Al", 0.2607, 0.7877, 0.1176], ["O", 0.4904, 0.3185, 0.3387], ["N", 0.9239, 0.3659, 0.9159], ["Al", 0.6589, 0.4676, 0.835], ["N", 0.7902, 0.1832, 0.7791], ["N", 0.4985, 0.9475, 0.3018], ["O", 0.0648, 0.9306, 0.3047], ["Al", 0.7914, 0.6367, 0.983], ["Al", 0.5584, 0.4973, 0.0889], ["O", 0.9786, 0.5763, 0.5379], ["N", 0.1407, 0.4771, 0.0087], ["Al", 0.2755, 0.1111, 0.5151], ["Al", 0.2282, 0.7554, 0.8224], ["N", 0.0303, 0.2265, 0.7741], ["Si", 0.6197, 0.0062, 0.0205], ["N", 0.7017, 0.5043, 0.0011], ["Al", 0.0677, 0.5795, 0.1205], ["O", 0.5761, 0.0625, 0.7519], ["Si", 0.6948, 0.8307, 0.8342], ["O", 0.6731, 0.326, 0.8953], ["Al", 0.1604, 0.2739, 0.7018], ["Al", 0.2419, 0.0985, 0.1133], ["Al", 0.2004, 0.9875, 0.3], ["N", 0.6845, 0.4845, 0.6784], ["O", 0.9473, 0.0029, 0.7002], ["N", 0.3637, 0.093, 0.6504], ["N", 0.5531, 0.7808, 0.8426], ["Si", 0.0085, 0.4953, 0.9159], ["N", 0.1743, 0.7166, 0.4853], ["N", 0.4175, 0.4297, 0.6198], ["N", 0.3073, 0.2705, 0.4546], ["N", 0.0298, 0.2888, 0.123], ["Al", 0.4078, 0.5789, 0.227], ["Al", 0.6122, 0.2179, 0.4137], ["N", 0.6966, 0.0961, 0.3489], ["Al", 0.5672, 0.7817, 0.5435], ["Al", 0.0173, 0.4787, 0.6408], ["O", 0.9142, 0.1368, 0.286], ["N", 0.7242, 0.3394, 0.4018], ["Si", 0.0732, 0.1343, 0.8867], ["Si", 0.9256, 0.2502, 0.0225], ["N", 0.9307, 0.8439, 0.094], ["Si", 0.0169, 0.7662, 0.0105], ["N", 0.9013, 0.3678, 0.6534], ["N", 0.3234, 0.5177, 0.3576], ["N", 0.4111, 0.2951, 0.9645], ["O", 0.2497, 0.357, 0.1863], ["O", 0.5522, 0.492, 0.463], ["N", 0.3017, 0.9885, 0.4243], ["N", 0.1334, 0.1737, 0.5692], ["N", 0.727, 0.9407, 0.9393], ["N", 0.147, 0.0396, 0.8087], ["Al", 0.7182, 0.6459, 0.6655], ["Al", 0.1799, 0.4458, 0.3062], ["Al", 0.0743, 0.9059, 0.737], ["N", 0.7973, 0.256, 0.0914], ["Al", 0.8218, 0.3241, 0.5241], ["Si", 0.0257, 0.7051, 0.4963], ["N", 0.5012, 0.9234, 0.0498], ["Si", 0.164, 0.3036, 0.492], ["O", 0.3553, 0.0669, 0.88], ["O", 0.8805, 0.1781, 0.5252], ["N", 0.5435, 0.1848, 0.5473], ["N", 0.9508, 0.6091, 0.0042], ["O", 0.7171, 0.7336, 0.0809], ["Al", 0.8445, 0.0806, 0.414], ["Al", 0.0505, 0.2188, 0.2681], ["N", 0.411, 0.5392, 0.0759], ["Al", 0.4256, 0.3889, 0.8351], ["Al", 0.9854, 0.1399, 0.6328], ["Al", 0.6168, 0.4334, 0.3357], ["Si", 0.2837, 0.0179, 0.7585]]}, "run_times": ["r²SCAN and HSE06 on the channel's crystal in our DFT code (8 atoms): 8 s on 16 vCPUs (Intel Xeon).", "melt and quench of the insulator on the channel with PET-MAD, 10 runs (310 atoms): 825 to 1,618 s each on 16 vCPUs (AMD EPYC, Intel Xeon).", "r²SCAN relaxation of the stack in our DFT code, 10 runs (406 atoms): 157 to 269 s each on 16 vCPUs (AMD EPYC, Intel Xeon).", "melt, quench and vibrations of the glass with PET-MAD, on its energy's gradient, 6 runs (133 atoms): 2,555 to 2,663 s each on 4 vCPUs (Intel Xeon).", "r²SCAN relaxation of the glass in our DFT code, 6 runs (133 atoms): 135 to 362 s each on 16 vCPUs (AMD EPYC, Intel Xeon).", "levels of the glass in our DFT code, once with HSE06 and twice with dielectric-dependent PBE0, 6 runs (133 atoms): 129 to 363 s each on 16 vCPUs (AMD EPYC, Intel Xeon)."]}